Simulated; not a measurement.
{"formula": "La6As3P2S", "space_group": "C2/m", "property": "optical response and colour of a metal", "method": {"name": "r²SCAN+rVV10", "program": "dft", "known_error": "In our tests on 21 metals, its reflectance near 633 nm missed the measured one by 4 percentage points in the median, but by 19 to 28 in copper, TiN and AuAl₂, and in an earlier test by 38 in VN."}, "notes": ["The spectrum is that of independent particles, without local fields or spin–orbit coupling. The free electrons' damping isn't calculated, but taken as 0.1 eV. The transitions between bands are smeared by 0.1 eV, and their lifetimes, which would smooth peaks and dips, are left out.", "A reflectance is a flat surface's at normal incidence, and the colour is that of its mirror reflection in daylight. They and ε are means over polarisations. The film is free-standing and has that mean ε, and the sunlight is AM1.5G. The sphere is far smaller than the wavelength, and a value for a range is a mean over photon energy.", "r²SCAN+rVV10 misplaces the f levels of La, so the transitions from or to them are unreliable.", "The lowest plasmon is taken as the first energy at which ε₁ rises through zero with an ε₂ under 2, or under 5 if that zero is sharp. The strongest peak of energy loss can lie far higher."], "values": {"unscreened_plasma_energy_of_free_electrons_eV": 2.89, "least_unscreened_plasma_energy_over_polarisations_eV": 2.82, "polarisation_of_plasmon_and_onset": "none, as they are those of the mean ε", "lowest_plasmon_eV": 0.87, "interband_onset_eV": null, "width_of_clear_window_above_plasmon_eV": 0.36, "reflectance_percent": {"450 nm": 30, "550 nm": 30, "633 nm": 32, "650 nm": 32}, "permittivity_at_633_nm": {"ε1": 8.6, "ε2": 7.4}, "interband_ε2": {"0.5 eV": 0.45, "0.75 eV": 0.18, "1 eV": 0.18, "1.25 eV": 1.2, "1.5 eV": 4.1, "2 eV": 7.3, "3 eV": 7.4, "5 eV": 7.7}, "colour_CIELAB": {"L*": 62, "a*": 3, "b*": 1, "C*": 3}, "sunlight_absorbed_by_an_opaque_piece_percent": 67, "daylight_through_a_10_nm_film_percent": 49, "width_of_hyperbolic_range_eV": 0.0, "absorption_of_a_small_sphere_in_water_um2_per_um3": {"400 to 700 nm": 10, "700 to 1350 nm": 2.9}, "mean_interband_ε2_from_800_to_2500_nm": 1.1}, "structure": {"cell": {"a": 18.732, "b": 4.305, "c": 8.6, "beta": 103.2}, "sites": [["La", "4i", 0.1669, 0, 0.5874], ["La", "4i", 0.1682, 0, 0.0804], ["La", "4i", 0.4987, 0, 0.2485], ["As", "2a", 0, 0, 0], ["As", "4i", 0.3344, 0, 0.6657], ["P", "4i", 0.3346, 0, 0.1689], ["S", "2c", 0, 0, 0.5]], "relaxed_in": "r²SCAN+rVV10", "starting_structure": "a calculated one from the Alexandria database"}, "ground_state": {"method": "r²SCAN+rVV10", "program": "dft", "energy_above_hull_meV_per_atom": 7, "magnetic_order": "none"}, "notes_on_the_results": {"notes": ["The free electrons' plasma energy is 2.89 eV (2.9 along b, 2.9 nearly perpendicular to the ab plane and 2.8 at 4° from a). With the transitions between bands, the lowest plasmon lies at 0.87 eV, where the mean ε₁ rises through zero and ε₂, with the free electrons' part, is 1.4.", "Up to 8 eV, the mean ε₂ of the transitions between bands has local peaks of 7.2 at 2.0 eV, 10 at 4.2 eV and 9.3 at 6.4 eV. It is already over 1 at 0.3 eV, the lowest energy that is looked at, so no onset is given. But it falls under 1 higher up. Counting only energies below 5 eV, it stays there longest from 0.41 eV, and that stretch ends at 1.23 eV. It stays under 1 from the plasmon up to 1.23 eV, which is a clear window of 0.36 eV.", "Between 0.5 and 5 eV, a small sphere of it in water absorbs with its most prominent peak at 0.77 eV, where its cross-section for each volume is 41 μm² per μm³ and ε is −3.4 + 1.9i for the polarisation that absorbs most. The sphere's plasmon needs ε₁ near −3.5 and a small ε₂.", "From 6.42 eV to 6.50 eV, ε₁ is negative for one polarisation and positive for another. But to count as hyperbolic it has to be larger in size than ε₂ in both, and no such range is 0.05 eV wide. Within that stretch it comes nearest at 6.47 eV, where ε is −0.35 + 8.9i nearly perpendicular to the ab plane and 0.31 + 9.4i at 4° from a."]}, "run_times": {"this_property": ["r²SCAN+rVV10 single point with independent-particle optics (12 atoms, 200 k-points, 100-point k-mesh for the optics, 229 bands, k·p interpolation between the k-points): 1.7 min on 16 vCPUs (AMD EPYC)."]}}